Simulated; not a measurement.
{"formula": "VMoO5", "space_group": "P4/nmm", "property": "relaxed structure and ground state", "method": {"name": "RPBE", "program": "dft", "in_general": "The crystal is relaxed with density functional theory in a plane-wave PAW code, using RPBE, a GGA functional, with spin. DFT starts from a learned potential's guess (PET-MAD or PET-OMat) where that lies near the starting structure, and from the starting structure too where the guess goes far. A few collinear magnetic orders are tried wherever a moment survives, and the relaxation keeps the starting symmetry unless such an order lowers it. All this is at 0 K, for perfectly ordered crystals, without zero-point energy, spin–orbit coupling, a Hubbard U or long-range dispersion forces."}, "caution": "Some of these results are doubtful; see the notes after them.", "structure": {"origin_choice": 2, "cell": {"a": 6.717, "c": 5.51}, "sites": [["V", "2c", 0.25, 0.25, 0.2863], ["Mo", "2a", 0.75, 0.25, 0], ["O", "2c", 0.25, 0.25, 0.5749], ["O", "8i", 0.25, 0.5335, 0.1876]], "relaxed_in": "RPBE", "starting_structure": "a measured one from the Crystallography Open Database", "before_relaxation": {"space_group": "P4/n", "origin_choice": 2, "cell": {"a": 6.608, "c": 4.265}, "sites": [["V", "2c", 0.25, 0.25, 0.3395], ["Mo", "2a", 0.25, 0.75, 0], ["O", "2c", 0.25, 0.25, 0.7327], ["O", "8g", 0.0377, 0.7034, 0.7597]]}}, "values": {"volume_Å3_per_atom": 17.76, "density_g_per_cm3": 3.03, "formation_energy_eV_per_atom": -2.074, "band_gap_eV": 0.95, "least_direct_gap_eV": 0.95, "magnetic_order": "antiferromagnetic", "net_spin_moment_μB_per_formula_unit": 0.0, "largest_atomic_spin_moment_μB": 0.53}, "measured": ["The calculation began from the structure of COD 1535988 (Acta Chemica Scandinavica 20, 722, 1966)."], "notes_on_the_results": {"notes": ["Relaxed VMoO₅: space group P4/nmm, 14 atoms in the primitive cell, 17.76 Å³ per atom, 3.03 g/cm³", "The crystal began in space group P4/n with 14 atoms in the primitive cell, and ended within 0.03 Å of this higher symmetry.", "Neighbours: V has 5 O (1 at 1.59 and 4 at 1.98 Å) [VO₅ square pyramid]. Mo has 4 O at 1.78 Å [MoO₄ tetrahedron]. O1 has 1 V at 1.59 Å. O2 has 1 Mo at 1.78 Å and 1 V at 1.98 Å (Mo–O–V 161°). The shortest V–Mo distance is 3.71 Å.", "The strongest bonds, judged by their lengths, form layers, and the shortest contact between those is O–O at 3.88 Å.", "DFT ends in this structure both from the starting structure and from a learned potential's guess.", "Formation energy: −2.074 eV per atom, from bcc V (space group Im-3m), bcc Mo (space group Im-3m) and O₂ molecules.", "Magnetism: antiferromagnetic, with no net moment. Spins are parallel out to 5.30 Å, and opposed in all of the V–V pairs at 5.51 Å and in all at 5.70 Å. The spins form (001) layers 2.4 to 3.2 Å apart, two up and two down. The moments within atomic spheres, whose radii are about 0.4 of each atom's shortest bond and so grow with it, are V ±0.53, O1 ±0.07 μB.", "This is the lowest state found from 14 collinear starts. On the structure relaxed from parallel spins, rougher runs with fewer k-points give the states these energies in meV per V, by the share of V–V pairs that are opposed: this order (none at 5.31 Å, all at 5.51 Å and none at 6.74 Å), −56; all at 5.31 Å, none at 5.51 Å and none at 6.74 Å, −56; half at 5.31 Å, none at 5.51 Å and half at 6.74 Å, −33; half at 5.31 Å, all at 5.51 Å and half at 6.74 Å, −33; parallel, 0. With each relaxed and with the full k-points, this state lies 59 meV per V below parallel spins. The list leaves out further states, from −30 up.", "Band gap (RPBE): 0.95 eV, direct. That is in the zone of the magnetic cell, which is twice as large as the crystal's primitive cell and folds its bands."], "on_the_method": {"caveats": ["Its layers, chains or molecules are all but unbound in this functional, so its volume probably depends on where the relaxation stopped."]}}, "run_times": {"this_calculation": ["RPBE single point, 20 runs: from 4 s (14 atoms, 48 k-points, light settings) to 37 s (14 atoms, 192 k-points, spin-polarised) on 4 vCPUs, summing to 5.3 min.", "RPBE single point, 3 runs (28 atoms, spin-polarised, light settings): from 7 s (63 k-points) to 8 s (32 k-points) on 16 vCPUs (AMD EPYC), summing to 23 s.", "RPBE relaxation, 8 runs: from 6 s (14 atoms, 72 k-points, spin-polarised, 2 steps) to 22 s (28 atoms, 16 k-points, spin-polarised, 10 steps) on 16 vCPUs (AMD EPYC), summing to 91 s.", "RPBE relaxation, 4 runs (14 atoms): from 24 s (72 k-points, 9 steps) to 62 s (48 k-points, spin-polarised, 11 steps) on 4 vCPUs (Intel Xeon), summing to 2.3 min.", "RPBE single point with band energies, 2 runs (28 atoms, 72 k-points, spin-polarised): 13 s (bands at 12 k-points) and 29 s (bands at 54 k-points) on 16 vCPUs (AMD EPYC).", "Together these used 72 vCPU-minutes."]}}